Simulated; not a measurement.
{"formula": "ZnInGaTe2Se2", "space_group": "P1", "property": "Seebeck coefficient against doping and temperature", "of": {"carriers": "electrons"}, "method": {"name": "Boltzmann equation at a constant relaxation time, on r²SCAN's bands with spin–orbit coupling and without rVV10", "program": "The DFT code and BoltzTraP2 26.3.1", "known_error": "In our only tests with gaps over 1 eV in r²SCAN, on three oxides and TiCoSb, whose gaps reach 2.2 eV, it fell short of all 14 measured coefficients, typically by a third."}, "notes": ["BoltzTraP2 interpolated the bands from 497 k-points that symmetry leaves distinct, and misses further points near the edges by about 1 meV.", "Each mass is that of one parabolic band with as many electrons and the same conductivity or Seebeck coefficient.", "The values without an axis are for grains of all orientations side by side. In so low a symmetry the axes are the conductivity's principal ones, which are found anew at each doping and temperature.", "While one sign of carrier conducts, the coefficient depends on how the relaxation time changes with energy, and not on its length. The second set of values has scattering in proportion to the density of states, which in doped crystals missed measurements by more, nearly always falling short, and sometimes had the wrong sign.", "Doping only moves the Fermi level in the static crystal's bands, which is crude at 10²¹ per cm³. Phonon drag and polarons are left out, and whether the crystal can be so doped or so heated isn't calculated.", "The remaining notes are on the crystal's structure and ground state.", "The gap in r²SCAN+rVV10 is typically 20 to 30% too narrow, by our tests.", "With spin–orbit coupling a gap in r²SCAN+rVV10 is usually too narrow, so it needn't be nearer the real one than the gap without."], "caution": "Some of these results are doubtful; see the notes after them.", "structure": {"cell": {"a": 5.882, "b": 5.954, "c": 7.055, "alpha": 113.91, "beta": 114.61, "gamma": 89.97}, "sites": [["Zn", "1a", 0, 0, 0], ["In", "1a", 0.5017, 0.4669, 0.0059], ["Ga", "1a", 0.7282, 0.2311, 0.5031], ["Te", "1a", 0.1091, 0.6143, 0.7198], ["Te", "1a", 0.9141, 0.8721, 0.2844], ["Se", "1a", 0.364, 0.3589, 0.2714], ["Se", "1a", 0.6174, 0.0844, 0.7354]], "relaxed_in": "r²SCAN+rVV10", "starting_structure": "a calculated one from the Open Quantum Materials Database"}, "values": {"net_doping_per_cm3": [1e+18, 1e+19, 1e+20, 1e+21], "seebeck_coefficient_microvolt_per_K": {"300 K": [-265, -104, -61, null], "600 K": [-379, -204, -113, null], "900 K": [-479, -294, -164, null]}, "seebeck_coefficient_with_scattering_by_density_of_states_microvolt_per_K": {"300 K": [-213, -57, -1, null], "600 K": [-296, -112, -3, null], "900 K": [-360, -170, -27, null]}, "seebeck_coefficient_by_axis_microvolt_per_K": {"best conducting": {"300 K": [-265, -104, -62, null], "600 K": [-379, -204, -115, null], "900 K": [-481, -297, -168, null]}, "second": {"300 K": [-265, -104, -60, null], "600 K": [-379, -204, -112, null], "900 K": [-479, -294, -164, null]}, "third": {"300 K": [-264, -103, -61, null], "600 K": [-379, -204, -111, null], "900 K": [-476, -291, -157, null]}}, "conductivity_over_relaxation_time_1e18_per_ohm_m_s": {"300 K": [0.16, 1.5, 11, null], "600 K": [0.14, 1.3, 10, null], "900 K": [0.12, 1.1, 8.9, null]}, "conductivity_over_relaxation_time_by_axis_1e18_per_ohm_m_s": {"best conducting": {"300 K": [0.2, 1.8, 13, null], "600 K": [0.17, 1.6, 12, null], "900 K": [0.14, 1.4, 11, null]}, "second": {"300 K": [0.18, 1.7, 12, null], "600 K": [0.16, 1.5, 11, null], "900 K": [0.13, 1.3, 9.9, null]}, "third": {"300 K": [0.11, 1.0, 7.3, null], "600 K": [0.097, 0.91, 6.8, null], "900 K": [0.079, 0.75, 5.9, null]}}, "undoped_seebeck_coefficient_microvolt_per_K": {"900 K": -508}, "undoped_seebeck_coefficient_with_scattering_by_density_of_states_microvolt_per_K": {"900 K": -763}, "undoped_seebeck_coefficient_by_axis_microvolt_per_K": {"best conducting": {"900 K": -352}, "second": {"900 K": -651}, "third": {"900 K": -600}}, "undoped_conductivity_over_relaxation_time_1e18_per_ohm_m_s": {"900 K": 0.00089}, "undoped_conductivity_over_relaxation_time_by_axis_1e18_per_ohm_m_s": {"best conducting": {"900 K": 0.0012}, "second": {"900 K": 0.00091}, "third": {"900 K": 0.00059}}, "undoped_carriers_of_each_sign_per_cm3": {"900 K": 6000000000000000.0}, "fermi_level_above_the_conduction_band_bottom_eV": {"300 K": [-0.01, 0.09, 0.29, null], "600 K": [-0.09, 0.05, 0.26, null], "900 K": [-0.2, -0.02, 0.22, null]}, "conductivity_mass_in_electron_masses": {"300 K": [0.17, 0.19, 0.26, null], "600 K": [0.2, 0.21, 0.28, null], "900 K": [0.24, 0.25, 0.32, null]}, "seebeck_mass_in_electron_masses": {"300 K": [0.17, 0.17, 0.45, null], "600 K": [0.21, 0.23, 0.45, null], "900 K": [0.3, 0.32, 0.5, null]}, "highest_power_factor_over_relaxation_time_1e10_W_per_m_K2_s": {"300 K": 4.1, "600 K": 16, "900 K": 34}, "doping_at_that_power_factor_per_cm3": {"300 K": 5e+20, "600 K": 6e+20, "900 K": 8e+20}, "seebeck_coefficient_at_that_power_factor_microvolt_per_K": {"300 K": -33, "600 K": -65, "900 K": -91}, "with_a_coefficient_of_at_least_100_microvolt_per_K": {"highest_power_factor_over_relaxation_time_1e10_W_per_m_K2_s": {"300 K": 1.6, "600 K": 14, "900 K": 33}, "doping_at_that_power_factor_per_cm3": {"300 K": 6e+18, "600 K": 2e+20, "900 K": 5e+20}, "seebeck_coefficient_at_that_power_factor_microvolt_per_K": {"300 K": -129, "600 K": -100, "900 K": -101}}, "gap_of_these_bands_eV": 1.39}, "ground_state": {"method": "r²SCAN+rVV10", "program": "dft", "energy_above_hull_meV_per_atom": 28, "magnetic_order": "none"}, "notes_on_the_results": {"notes": ["The bands have a gap of 1.39 eV, against a gap of 1.55 eV without spin–orbit coupling.", "Within 0.3 eV of their bottom, the conduction bands have minima at Γ (one valley), at the zone-boundary point k = (0.5, −0.5, 0) (one valley, 0.20 eV higher) and at the zone-boundary point k = (0.5, 0.5, −0.5) (one valley, 0.24 eV higher). Here k is in the reciprocal axes of the conventional cell. Valleys with a barrier of under 15 meV between them count as one.", "The undoped values hang on the gap, and the coefficient above all on the assumption that electrons and holes have the same relaxation time. At 900 K they hold only for a perfect crystal, since a real one's defects can outnumber so few carriers. At 300 and 600 K the gap is too wide for the sums to give them.", "A null Seebeck coefficient at one doping is where the Fermi level would lie over 0.5 eV beyond the gap, which wasn't calculated.", "The highest power factor is sought among the dopings of 10¹⁷ to 10²¹ per cm³ that give the coefficient the carriers' own sign, and leave the Fermi level within 0.5 eV of the gap. At 300, 600 and 900 K it is still rising at one of those limits. At 300, 600 and 900 K its coefficient is under 100 μV/K in size, so the carriers' own conduction of heat would leave a poor thermoelectric."]}, "run_times": {"this_property": ["r²SCAN single point (7 atoms, 4×4×4 k-mesh): 13 s on 4 vCPUs (AMD EPYC).", "r²SCAN single point (7 atoms, 240 k-points): 14 s on 16 vCPUs (AMD EPYC).", "r²SCAN single point with band energies (7 atoms, 4×4×4 k-mesh, bands at 196 k-points): 16 s on 16 vCPUs (AMD EPYC).", "r²SCAN single point with band energies (7 atoms, 4×4×4 k-mesh, bands at 7 k-points): 11 s on 4 vCPUs (AMD EPYC).", "r²SCAN+SOC single point with band energies, 3 runs (7 atoms, 4×4×4 k-mesh): from 24 s (bands at 154 k-points) to 58 s (bands at 257 k-points) on 16 vCPUs, summing to 2.1 min.", "BoltzTraP2, band interpolation and Boltzmann transport (7 atoms, 12 bands, 497 irreducible k-points): 12 s on 4 vCPUs (Intel Xeon).", "BoltzTraP2, band interpolation and search for valleys (7 atoms, 12 bands, 497 irreducible k-points): 8 s on 4 vCPUs (Intel Xeon).", "Together these used 44 vCPU-minutes."]}}